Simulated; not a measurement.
{"formula": "Zn6Al", "space_group": "P4/nbm", "property": "Bader charges", "method": {"name": "r²SCAN, with Bader's analysis of the density", "program": "our DFT code", "known_error": "In our tests on over 100 crystals, our DFT code's and VASP's mean charges of an element differed by 0.01 e in the median, and by about 0.3 e at most, in perchlorates, where our DFT code's match a calculation with all the electrons."}, "notes": ["Sites are numbered by element in the order of the structure's list, and are given only where an element's atoms differ by 0.05 e or more.", "A Bader charge is not an oxidation state: in a salt it's usually smaller, and in an alloy it also counts how the atoms share the space.", "Our own script averages the atoms' charges, and gives any maximum of the density on a bond between two like atoms of a non-metal or metalloid to those atoms.", "Electrons between the atoms, as in an electride, count as an atom's unless the density has a maximum there."], "values": {"mean_charges_e": {"Zn": -0.1, "Al": 0.6}, "charges_of_unlike_sites_e": {"Zn1": -0.29, "Zn2": -0.01}, "mean_basin_volumes_Å3": {"Zn": 15.5, "Al": 16.1}}, "structure": {"origin_choice": 2, "cell": {"a": 5.152, "c": 8.201}, "sites": [["Zn", "4g", 0.25, 0.25, 0.1464], ["Zn", "8m", 0.0772, 0.9228, 0.3602], ["Al", "2c", 0.75, 0.25, 0]], "relaxed_in": "r²SCAN", "starting_structure": "a calculated one from the Alexandria database"}, "ground_state": {"method": "r²SCAN", "program": "our DFT code", "energy_above_hull_meV_per_atom": 122, "magnetic_order": "none"}, "run_times": {"this_property": ["Our DFT code, r²SCAN single point with Bader charges (14 atoms, 384 k-points): 53 s on 4 vCPUs (Intel Xeon)."]}}